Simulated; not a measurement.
{"formula": "HfCoSb", "space_group": "F-43m", "property": "the elastic constants, and the bulk, shear and Young's moduli", "method": {"name": "small strains, starting from the crystal as relaxed in r²SCAN", "program": "VASP 6.6.1", "run_in": "r²SCAN", "as_run": ["VASP strained the relaxed crystal, in r²SCAN."], "in_general": "The cell is strained slightly along each independent direction, its atoms are relaxed, and the elastic constants are read from the stresses, in the ground state's own method and magnetic order. The moduli are Hill's means for a dense polycrystal at 0 K. They say how a perfect crystal gives at first, and nothing of when it yields or breaks. Our DFT code, VASP or ABINIT gives the forces and stresses, and our own scripts fit the constants to them. Outside our DFT code they also relax the atoms, and they correct VASP's stress for its cutoff."}, "notes": ["VASP strained the relaxed crystal, in r²SCAN."], "structure": {"cell": {"a": 6.021}, "sites": [["Hf", "4a", 0, 0, 0], ["Co", "4c", 0.25, 0.25, 0.25], ["Sb", "4b", 0.5, 0.5, 0.5]], "relaxed_in": "r²SCAN", "starting_structure": "a calculated one from the Open Quantum Materials Database"}, "values": {"bulk_modulus_in_GPa": 155, "shear_modulus_in_GPa": 92, "Young's_modulus_in_GPa": 231}, "notes_on_the_results": {"notes": ["Elastic constants in GPa (atoms relaxed under strains of about 1%): C₁₁ = 305, C₁₂ = 80.6, C₄₄ = 80.9.", "A polycrystal, by Hill's mean: bulk modulus 155 GPa, shear modulus 92.2 GPa, Young's modulus 231 GPa, Poisson's ratio 0.25."]}, "run_times": {"this_calculation": ["The learned potential PET-OMat, finite-difference Hessian to precondition DFT's relaxation, 2 runs (3 atoms): 10 s each on 4 vCPUs (AMD EPYC).", "VASP, r²SCAN relaxation in a fixed cell for the elastic constants, 2 runs (3 atoms, 7×7×7 k-mesh, 2 steps): 3.5 to 3.8 min each on 4 vCPUs (Intel Xeon).", "Together these used 30 vCPU-minutes."]}}